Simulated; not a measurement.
{"material": "amorphous Ge₃₅As₂₈Se₃₇", "nominal_atomic_percent": {"As": 28.0, "Ge": 35.0, "Se": 37.0}, "how_its_cells_were_made": "A learned potential (a NEP) cooled 6 melts of about 100 atoms (starting temperature 1200 K) at 0.7 K/ps, under 0.3 GPa, and another, PET-MAD, annealed them. VASP, in r²SCAN+rVV10 without spin, then relaxed each glass's atoms and volume at 0 K. The melts were cooled under a load, which was chosen to bring six trial glasses near their measured densities. So fast a quench leaves more disorder than a real glass has, and the composition may really crystallise or unmix.", "cell": "Number 1 of 6. One cell's values scatter about the glass's.", "atoms_in_the_cell": {"As": 28, "Ge": 35, "Se": 37}, "structure": {"method": "A learned potential's quench, last relaxed in r²SCAN+rVV10 by our DFT code.", "cubic_cell_side_angstrom": 13.861, "positions_angstrom": {"As": [[8.97, 6.38, 12.46], [7.16, 2.24, 1.69], [12.67, 2.85, 9.63], [11.0, 7.76, 12.86], [1.88, 13.69, 1.32], [6.13, 6.25, 7.09], [2.18, 8.32, 1.65], [10.69, 4.66, 11.85], [5.79, 4.03, 6.03], [2.86, 5.98, 5.24], [10.42, 3.01, 13.69], [0.94, 3.87, 10.47], [5.42, 8.07, 4.2], [7.81, 4.47, 4.62], [13.53, 7.55, 7.01], [2.98, 9.95, 5.6], [8.52, 5.9, 6.51], [0.23, 8.26, 3.23], [10.61, 7.16, 9.12], [0.35, 3.09, 12.76], [8.44, 7.54, 10.28], [12.58, 1.51, 11.74], [0.9, 4.51, 5.34], [12.54, 5.72, 13.11], [7.06, 9.59, 5.24], [10.39, 9.99, 2.98], [0.1, 6.14, 11.06], [10.09, 7.6, 3.38]], "Ge": [[11.95, 3.96, 3.01], [10.41, 8.92, 7.35], [7.89, 10.5, 3.07], [7.95, 2.78, 13.21], [5.85, 9.33, 2.0], [3.11, 6.27, 2.78], [8.96, 8.08, 5.52], [9.5, 12.99, 13.23], [13.54, 5.8, 3.66], [4.45, 9.68, 11.92], [6.89, 5.84, 9.4], [13.44, 1.23, 7.85], [8.72, 0.63, 2.58], [3.24, 11.84, 0.42], [9.21, 10.61, 10.67], [10.67, 9.76, 0.55], [5.31, 0.84, 0.92], [11.19, 8.97, 10.69], [9.54, 1.22, 4.86], [12.96, 1.24, 5.29], [1.46, 8.01, 5.34], [0.28, 13.6, 11.06], [8.12, 0.57, 6.91], [3.58, 7.48, 10.96], [6.6, 12.23, 7.22], [2.69, 12.97, 7.15], [5.93, 2.97, 10.93], [3.52, 9.64, 8.04], [11.12, 12.58, 7.5], [2.16, 1.45, 13.26], [1.59, 2.92, 3.38], [6.84, 2.58, 7.71], [6.65, 6.18, 3.3], [13.05, 11.56, 12.03], [6.44, 10.75, 10.48]], "Se": [[5.85, 9.3, 8.5], [13.46, 9.68, 10.65], [11.92, 6.59, 5.48], [7.28, 12.78, 3.45], [2.76, 11.59, 9.13], [6.14, 12.92, 9.54], [2.58, 0.21, 11.29], [2.44, 7.66, 8.88], [4.83, 2.19, 8.88], [12.58, 9.79, 6.89], [5.26, 5.57, 11.12], [8.14, 3.76, 9.48], [13.26, 2.2, 2.21], [11.17, 13.29, 4.93], [13.44, 12.9, 8.88], [12.74, 10.97, 0.46], [3.74, 0.42, 2.67], [5.4, 12.6, 13.57], [8.12, 7.4, 1.84], [1.46, 4.87, 1.75], [7.99, 0.53, 12.15], [2.22, 10.4, 12.76], [9.98, 4.39, 1.76], [10.6, 13.64, 1.35], [11.16, 3.11, 5.25], [10.9, 12.53, 11.29], [3.45, 10.37, 2.43], [4.22, 2.59, 13.5], [9.24, 10.87, 8.11], [5.03, 5.13, 1.94], [2.02, 6.45, 12.47], [4.68, 13.14, 5.92], [1.98, 1.35, 7.42], [5.53, 8.32, 13.71], [8.62, 10.77, 13.61], [9.97, 0.68, 8.42], [1.29, 11.67, 5.7]]}}, "density": {"method": "The volume that VASP's r²SCAN+rVV10 gave after the learned potential's quench.", "known_error": "It was about 4% under the measured density in 32 chalcogenide glasses and films.", "g_per_cm3": 4.71}, "thermal_conductivity": {"method": "Calculated by the harmonic theory of Allen and Feldman, in r²SCAN+rVV10 without spin, by our plane-wave PAW DFT code. That relaxed the cell's atoms again at its volume, to 0.003 eV/Å, and found its force constants by perturbation theory, at 300 eV and Γ. They were interpolated to 4×4×4 wavevectors. The long-ranged forces of the Born charges are left out in this cell, where the filled and empty levels at that k-point, which may be a defect's, lie within 0.5 eV, and the levels there are smeared by 0.05 eV. A mode's diffusivity sums its couplings to the others by the heat flux, and we gave that sum's delta function a Gaussian's standard deviation of 0.44 meV, which is four spacings of the lower half of the modes. The modes have Bose–Einstein statistics, and the structure is frozen at every temperature. Anharmonicity, the long free paths of sound waves, any electrons' heat and a film's interfaces are left out.", "known_error": "It usually reads low, and it failed its check on changes. For about 35 chalcogenide glasses and films at room temperature, it gave a median of about 0.75 of the measured value, and 0.6 to 1.15 for eight in ten. Most bulk selenides read about 0.7, as did Ge₂Sb₂Te₅, the best-measured film, while one laboratory's films and two Te-rich glasses mostly read high. It followed the changes among bulk Ge–Ga–Se glasses, but among like tellurides it did worse than assuming none. Other temperatures are unchecked, and many such glasses soften or crystallise below 600 K.", "at_300_k_w_per_m_k": 0.183, "along_x_y_and_z_at_300_k_w_per_m_k": [0.195, 0.187, 0.167], "by_temperature_w_per_m_k": {"100 K": 0.163, "150 K": 0.175, "200 K": 0.179, "250 K": 0.182, "300 K": 0.183, "400 K": 0.185, "500 K": 0.185, "600 K": 0.186}}, "run_times": ["r²SCAN+rVV10 relaxation, perturbation theory and Allen–Feldman sums in our DFT code (100 atoms): 849 s on 16 vCPUs (AMD EPYC)."]}